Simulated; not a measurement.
{"formula": "YPt7Sb2", "space_group": "I4/mmm", "property": "Bader charges", "method": {"name": "r²SCAN, with Bader's analysis of the density", "program": "our DFT code", "known_error": "In our tests on over 100 crystals, our DFT code's and VASP's mean charges of an element differed by 0.01 e in the median, and by about 0.3 e at most, in perchlorates, where our DFT code's match a calculation with all the electrons."}, "notes": ["Sites are numbered by element in the order of the structure's list, and are given only where an element's atoms differ by 0.05 e or more.", "A Bader charge is not an oxidation state: in a salt it's usually smaller, and in an alloy it also counts how the atoms share the space.", "Our own script averages the atoms' charges, and gives any maximum of the density on a bond between two like atoms of a non-metal or metalloid to those atoms.", "Electrons between the atoms, as in an electride, count as an atom's unless the density has a maximum there.", "The values leave out spin–orbit coupling."], "structure": {"cell": {"a": 4.031, "c": 22.779}, "sites": [["Y", "2a", 0, 0, 0], ["Pt", "2b", 0, 0, 0.5], ["Pt", "4d", 0, 0.5, 0.25], ["Pt", "8g", 0, 0.5, 0.0926], ["Sb", "4e", 0, 0, 0.33]], "relaxed_in": "r²SCAN", "starting_structure": "a calculated one from the Alexandria database"}, "values": {"mean_charges_e": {"Y": 1.81, "Pt": -0.54, "Sb": 0.98}, "charges_of_unlike_sites_e": {"Pt1": -0.64, "Pt2": -0.47, "Pt3": -0.54}, "mean_basin_volumes_Å3": {"Y": 12.1, "Pt": 20.0, "Sb": 16.6}}, "ground_state": {"method": "r²SCAN", "program": "our DFT code", "energy_above_hull_meV_per_atom": 12, "magnetic_order": "none"}, "run_times": {"this_property": ["Our DFT code, r²SCAN single point with Bader charges (10 atoms, 576 k-points): 30 s on 4 vCPUs (AMD EPYC)."]}}